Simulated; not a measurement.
{"formula": "Hf4NiC2", "space_group": "Cmcm", "property": "optical response and colour of a metal", "method": {"name": "r²SCAN", "program": "dft", "known_error": "In our tests on 21 metals, its reflectance near 633 nm missed the measured one by 4 percentage points in the median, but by 19 to 28 in copper, TiN and AuAl₂, and in an earlier test by 38 in VN."}, "notes": ["The spectrum is that of independent particles, without local fields or spin–orbit coupling. The free electrons' damping isn't calculated, but taken as 0.1 eV. The transitions between bands are smeared by 0.1 eV, and their lifetimes, which would smooth peaks and dips, are left out.", "A reflectance is a flat surface's at normal incidence, and the colour is that of its mirror reflection in daylight. They and ε are means over polarisations. The film is free-standing and has that mean ε, and the sunlight is AM1.5G. The sphere is far smaller than the wavelength, and a value for a range is a mean over photon energy.", "The lowest plasmon is taken as the first energy at which ε₁ rises through zero with an ε₂ under 2, or under 5 if that zero is sharp. The strongest peak of energy loss can lie far higher. Over 8 eV ε₁ often grazes zero, so the plasmon can be many eV wide, and another zero could have counted. Its energy hasn't been tested against measurement."], "values": {"unscreened_plasma_energy_of_free_electrons_eV": 3.28, "least_unscreened_plasma_energy_over_polarisations_eV": 1.74, "polarisation_of_plasmon_and_onset": "along a", "lowest_plasmon_eV": 19.33, "interband_onset_eV": null, "reflectance_percent": {"450 nm": 40, "550 nm": 46, "633 nm": 47, "650 nm": 48}, "permittivity_at_633_nm": {"ε1": 2.4, "ε2": 14}, "interband_ε2": {"0.5 eV": 36, "0.75 eV": 39, "1 eV": 27, "1.25 eV": 25, "1.5 eV": 22, "2 eV": 14, "3 eV": 10, "5 eV": 8.3}, "colour_CIELAB": {"L*": 73, "a*": -1, "b*": 7, "C*": 7}, "sunlight_absorbed_by_an_opaque_piece_percent": 48, "daylight_through_a_10_nm_film_percent": 32, "width_of_hyperbolic_range_eV": 0.0, "absorption_of_a_small_sphere_in_water_um2_per_um3": {"400 to 700 nm": 18, "700 to 1350 nm": 6.0}, "mean_interband_ε2_from_800_to_2500_nm": 30}, "structure": {"cell": {"a": 3.3, "b": 10.964, "c": 11.675}, "sites": [["Hf", "4a", 0, 0, 0], ["Hf", "4c", 0, 0.4383, 0.25], ["Hf", "8f", 0, 0.2681, 0.6112], ["Ni", "4c", 0, 0.1122, 0.25], ["C", "8f", 0, 0.3643, 0.0595]], "relaxed_in": "r²SCAN", "starting_structure": "a calculated one from the Alexandria database"}, "ground_state": {"method": "r²SCAN", "program": "dft", "energy_above_hull_meV_per_atom": 33, "magnetic_order": "none"}, "notes_on_the_results": {"notes": ["The free electrons' plasma energy is 3.28 eV (4.8 along a, 2.5 along b and 1.7 along c). The plasmon is given for light polarised along a, where the crystal conducts best. That polarisation's ε₁ first rises through zero at 2.14 eV, but with an ε₂ of 11 that is too damped to count as a plasmon. The lowest zero that is sharp, or has little loss, is the plasmon at 19.33 eV.", "For light polarised along a, the ε₂ of the transitions between bands is already over 1 at 0.3 eV, the lowest energy that is looked at, so no onset is given. A clear window, in which it stays under 1 just above the plasmon, is looked for only where the plasmon lies under 5 eV.", "At 633 nm, by axis, ε is −3.0 + 12i along a, 1.9 + 13i along b and 8.4 + 16i along c. Depending on the polarisation, it reflects 51% along a, 44% along b and 45% along c, a contrast of 7 points.", "The absorption of a small sphere of it in water has no strong, clear peak between 0.5 and 5 eV, but rises to 39 μm² per μm³ by 5 eV. The sphere's plasmon needs ε₁ near −3.5 and a small ε₂.", "From 0.3 eV, the lowest energy that is looked at, to 2.14 eV, ε₁ is negative for one polarisation and positive for another, and that is the widest of several such stretches. But to count as hyperbolic it has to be larger in size than ε₂ in both, and no such range is 0.05 eV wide. Within that stretch it comes nearest at 0.93 eV, where ε is −18 + 27i along a, −2.6 + 45i along b and 14 + 21i along c."]}, "run_times": {"this_property": ["r²SCAN single point with independent-particle optics (14 atoms, 324 k-points, 248 bands, k·p interpolation between the k-points): 4.7 min on 4 vCPUs (Intel Xeon)."]}}